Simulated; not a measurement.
{"formula": "Sc4AuC2Sb", "space_group": "P-6m2", "property": "orbital make-up of the electronic states", "method": {"name": "r²SCAN, with Löwdin's projections of the states", "program": "our DFT code", "known_error": "In our tests on 61 crystals, our DFT code and VASP agreed within 0.05 eV on a centre and 1 point on a share nine times in ten, but another choice of orbitals often changes a share by 10 to 60% of itself, and typically moves a centre by 0.1 eV, or by 0.3 for an early metal's d and 0.7 for a metal's p."}, "notes": ["Our DFT code projects the states on free atoms' orbitals, made orthogonal by Löwdin's method, and our own script averages over energy, so counts and shares are approximate.", "A shell's centre is the mean energy of the middle 80% of its filled states, over all its element's atoms, and its marks are the means around their 10% and 90% points. Its count includes its share of the bonds, so a formally empty shell has one too.", "Energies are from the Fermi level, and states are counted down to −12 eV, or −17 for Sc 3d, C 2p, Sb 5s and Sb 5p. A shell may have gaps between its marks, so its centre is a mean and needn't be a level. Weight in a distant band can pull a mark far out, and the centre too.", "Densities of states are of both spins, and are converged to about 5%, except beside narrow peaks and in dips. Those at the Fermi level are averaged over about 0.1 eV, so beside a steep edge they take in its tail.", "The rest of the states lies in shells that aren't named, such as most elements' outer s, or in no orbital, as between the atoms. Most metals' empty p shells aren't projected on, so their neighbours' counts and shares take in part of that weight.", "The d shell of Sc is wide enough to take in part of the neighbours' states, so its weight in the filled states and at the Fermi level can be too high.", "These states are calculated without spin–orbit coupling, which would split Au 5d and Sb 5p.", "The remaining notes are on the crystal's structure and ground state.", "r²SCAN can give a metal moments that are too large, or that the real one lacks, and can choose the wrong order."], "caution": "The crystal's structure or ground state is in some doubt; see the notes after the results.", "structure": {"cell": {"a": 3.409, "c": 13.816}, "sites": [["Sc", "2g", 0, 0, 0.3276], ["Sc", "2h", "1/3", "2/3", 0.1537], ["Au", "1a", 0, 0, 0], ["C", "2i", "2/3", "1/3", 0.2428], ["Sb", "1d", "1/3", "2/3", 0.5]], "relaxed_in": "r²SCAN", "starting_structure": "a calculated one from the Open Quantum Materials Database"}, "values": {"filled_shells": {"Sc 3d": {"electrons_per_atom": 1.8, "centre_eV": null, "lower_mark_eV": null, "upper_mark_eV": -0.5}, "Au 5d": {"electrons_per_atom": 9.7, "centre_eV": -5.02, "lower_mark_eV": -5.6, "upper_mark_eV": -3.9}, "C 2p": {"electrons_per_atom": 3.5, "centre_eV": -2.25, "lower_mark_eV": -3.5, "upper_mark_eV": -1.6}, "Sb 5s": {"electrons_per_atom": 1.7, "centre_eV": -9.67, "lower_mark_eV": -11.5, "upper_mark_eV": -5.8}, "Sb 5p": {"electrons_per_atom": 3.6, "centre_eV": -3.16, "lower_mark_eV": null, "upper_mark_eV": -1.1}}, "states_at_the_fermi_level_per_eV_per_atom": 0.36, "mean_states_per_eV_per_atom_in_ranges_from_the_fermi_level": {"−1.5 to 0 eV": 0.18, "−0.3 to 0 eV": 0.37, "0 to 0.3 eV": 0.46, "0 to 1.5 eV": 0.55}, "shares_at_the_fermi_level_percent": {"Sc 3d": 64, "Sb 5p": 11, "C 2p": 4, "Au 5d": 2, "the rest": 20}, "states_at_the_fermi_level_per_eV_per_atom_of_its_element": {"Sc 3d": 0.46, "Au 5d": 0.045, "C 2p": 0.06, "Sb 5s": 0.012, "Sb 5p": 0.31}}, "ground_state": {"method": "r²SCAN", "program": "our DFT code", "energy_above_hull_meV_per_atom": 34, "magnetic_order": "ferromagnetic", "kind_of_order_is_decided_in_this_method": false}, "notes_on_the_results": {"notes": ["Part of Sc 3d lies far down, among the s bands, which pull its lower mark down to −7.6 eV, and can pull its centre too, which comes out at −2.54 eV, so neither is given as a value.", "Part of Sb 5p lies far down, among the s bands, which pull its lower mark down to −5.9 eV, so that isn't given as a value.", "Within 1.5 eV of the Fermi level the density of states, per eV and atom and averaged over about 0.1 eV, is highest (0.77) at +1.00 eV. Within 1.5 eV of the Fermi level it is lowest (0.078) at −1.10 eV.", "The remaining notes are on the crystal's structure and ground state.", "The magnetic order is undecided, since a rougher run with opposed spins, which are slight within the atomic spheres, ended near or below parallel spins and wasn't followed up."]}, "run_times": {"this_property": ["Our DFT code, r²SCAN single point with density of states (8 atoms, 432 k-points, 2,420-point k-mesh for the density of states, spin-polarised): 36 s on 16 vCPUs (AMD EPYC)."]}}